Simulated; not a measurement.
{"formula": "Sc2AgAu", "space_group": "Fm-3m", "property": "relaxed structure and formation energy", "method": {"name": "r²SCAN", "program": "our DFT code", "known_error": "On alloys and other crystals with few anions or none in our tests, it missed measured formation enthalpies by 0.05 eV per atom and volumes by 1.5% on average. Its competing phases and elements may have used any of our builds. Put on one zero, their energies agreed within 0.13 meV per atom in nine of ten, but about one magnetic run in fifty ended in another state."}, "notes": ["The values with spin–orbit coupling rest on a further run, with no atom moved. All the others leave it out. In our tests on six compounds, our DFT code and VASP differed by 0.01 eV per atom on average in the coupling's effect on the formation energy.", "The hull is built from a list of measured and predicted phases of these elements, in the same method. Most of those were relaxed by a learned potential and then loosely by DFT, which in a few left the potential's cell as it was.", "In our tests the cohesive energies of 22 transition metals missed by 0.4 eV per atom on average, and a compound carries its elements' errors in proportion.", "The states at the Fermi level are averaged over about 0.1 eV.", "The formation energy is relative to hcp Sc (ferromagnetic in r²SCAN, unlike the real metal; the moments lower that metal by about 40 meV per Sc atom), fcc Ag and fcc Au.", "Our list of phases has no other structure of this formula, so none was compared.", "The relaxed crystal is itself among the listed phases, one from the Materials Project."], "values": {"formation_energy_eV_per_atom": -0.578, "energy_above_hull_meV_per_atom": 14, "cohesive_energy_eV_per_atom": 4.17, "band_gap_eV": 0.0, "states_at_fermi_level_per_eV_per_atom": 0.61, "unenhanced_sommerfeld_coefficient_mJ_per_K2_per_mol_of_atoms": 1.44, "density_g_per_cm3": 8.38, "volume_Å3_per_atom": 19.55, "magnetic_order": "none", "formation_energy_with_spin_orbit_eV_per_atom": -0.602, "band_gap_with_spin_orbit_eV": 0.0, "states_at_fermi_level_with_spin_orbit_per_eV_per_atom": 0.62, "dimensions_of_bonding": 3, "is_polar": false, "nearest_neighbours_Å": {"Sc–Ag": 2.94, "Sc–Au": 2.94}, "neighbours": {"Sc": "4 Ag at 2.94 Å, 4 Au at 2.94 Å and 6 Sc at 3.39 Å", "Ag": "8 Sc at 2.94 Å and 6 Au at 3.39 Å", "Au": "8 Sc at 2.94 Å and 6 Ag at 3.39 Å"}, "lowest_mixture_of_other_formulas": [{"formula": "ScAg2", "space_group": "I4/mmm", "share_of_atoms": 0.375, "formation_energy_eV_per_atom": -0.292, "structure_is_from": "the Materials Project"}, {"formula": "Sc2Au", "space_group": "Pnma", "share_of_atoms": 0.375, "formation_energy_eV_per_atom": -0.715, "structure_is_from": "the Materials Project"}, {"formula": "ScAu", "space_group": "Cmcm", "share_of_atoms": 0.25, "formation_energy_eV_per_atom": -0.86, "structure_is_by_analogy": true}], "energy_above_that_mixture_meV_per_atom": 14}, "structure": {"cell": {"a": 6.789}, "sites": [["Sc", "8c", 0.25, 0.25, 0.25], ["Ag", "4a", 0, 0, 0], ["Au", "4b", 0.5, 0.5, 0.5]], "relaxed_in": "r²SCAN", "before_relaxation": {"source": "a calculated one from the Open Quantum Materials Database", "space_group": "Pmmn", "origin_choice": 2, "cell": {"a": 4.852, "b": 6.641, "c": 4.899}, "sites": [["Sc", "4e", 0.25, 0.0001, 0.2388], ["Ag", "2a", 0.25, 0.25, 0.7287], ["Au", "2b", 0.25, 0.75, 0.7298]]}}, "notes_on_the_results": {"notes": ["DFT reaches this structure both by itself and after a learned potential has taken the relaxation's first steps. No distortion of lower symmetry was looked for, except any that an order of spins or orbitals brings, so the crystal may be unstable against one.", "The crystal's relaxation began in space group Pmmn with 8 atoms in the primitive cell, and ended within 0.03 Å of the higher symmetry of space group Fm-3m.", "The ScAu in the mixture lies 5 meV per atom below a measured form, which is in space group Pm-3m (COD 1510291).", "No lower state came from starting with parallel or opposed spins."]}, "run_times": {"relaxation_and_ground_state": ["The learned potential PET-MAD, first guess at the structure, which DFT may not use (8 atoms): 13 s on 4 vCPUs (Intel Xeon).", "Our DFT code, r²SCAN single point, 16 runs: from 4 s (4 atoms, 432 k-points, light settings) to 28 s (8 atoms, 216 k-points, spin-polarised, light settings) on 4 vCPUs (Intel Xeon), summing to 3.2 min.", "Our DFT code, r²SCAN relaxation, 3 runs (8 atoms): from 14 s (240 k-points, 5 steps) to 16 s (240 k-points, 6 steps) on 16 vCPUs, summing to 45 s.", "Our DFT code, r²SCAN relaxation, 3 runs: from 8 s (4 atoms, 8×8×8 k-mesh, 4 steps) to 13 s (4 atoms, 14×14×14 k-mesh, 5 steps) on 4 vCPUs (Intel Xeon), summing to 33 s.", "Our DFT code, r²SCAN single point with band energies (4 atoms, 8×8×8 k-mesh, bands at 108 k-points): 9 s on 4 vCPUs (Intel Xeon).", "Our DFT code, r²SCAN single point with density of states (4 atoms, 12×12×12 k-mesh): 7 s on 4 vCPUs (Intel Xeon).", "Our DFT code, r²SCAN+SOC single point with density of states (4 atoms, 12×12×12 k-mesh): 8 s on 16 vCPUs (Intel Xeon).", "Together these used 31 vCPU-minutes."]}}